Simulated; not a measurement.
{"material": "perovskite BaTiO₃ with 2 Ca for Ba and 2 Hf for Ti in 8 formula units, with its cations in a quasi-random order, stress-free", "wanted": "its permittivity, soft modes and gap, as a capacitor's dielectric", "series": ["perovskite ATiO₃ with 2 Ca for A and 2 Hf for Ti in 8 formula units, with its cations in a quasi-random order, stress-free: A changes", "perovskite BaTiO₃ with 2 M for Ba and 2 Hf for Ti in 8 formula units, with its cations in a quasi-random order, stress-free: M changes", "perovskite BaTiO₃ with 2 Ca for Ba and 2 M for Ti in 8 formula units, with its cations in a quasi-random order, stress-free: M changes", "perovskite BaTiO₃ with 2 Ca for Ba in 8 formula units, made neutral, with its cations in a quasi-random order, stress-free: what makes it neutral changes", "perovskite BaTiO₃ with n times 1 Ca for Ba and 1 Hf for Ti, with its cations in a quasi-random order, stress-free: the share changes"], "method": "Plane-wave PAW DFT in VASP 6.6.1 (a patched build, r10), at 0 K and without spin, in a neutral periodic cell, Ba₆Ca₂Ti₆Hf₂O₂₄. It has a cutoff of 600 eV, mostly the GW potentials, a correction for Pulay stress, and 8 k-points, moved a quarter of a step off Γ. Its cations' order is the one in that cell whose pair correlations are nearest to a random alloy's. The learned potential PET-MAD searched for distortions from 34 shaken starts, and PBEsol relaxed its lowest 3 minima and went on from the lowest. As the cell repeats, its added Ca and Hf atoms form endless rows of sites under 4 Å apart. Each functional relaxed the atoms and the lattice itself, and went on downhill wherever a vibration at Γ was unstable, alone or with a strain, whose stiffness was taken from the learned potential. So only distortions with this cell's period were tried. Force constants are by central differences: along all 117 directions in PBEsol, and along the soft and polar ones (18 in r²SCAN+rVV10 and 23 in the LDA) in the others, with PBEsol's between the rest. Optical permittivities and Born charges are by perturbation theory, which VASP doesn't have for meta-GGAs. So each permittivity that is labelled r²SCAN+rVV10 has that functional's structure and forces, but PBEsol's optical part and Born charges on that structure. For fields of 1 MV/cm, the atoms are relaxed at fixed strain under the field's forces on their zero-field Born charges, with the symmetry that the field leaves. Gaps are on a finer mesh through Γ. A hybrid's is for the r²SCAN+rVV10 structure, as PBEsol's gap there plus the hybrid's change from it on a coarse mesh. The dielectric-dependent hybrid is PBE0 with its share of exact exchange set to 1 over PBEsol's mean optical permittivity there.", "definitions": "Permittivities are relative and at fixed strain, for one domain with classical ions at 0 K, and have no part from moving walls, hopping defects or carriers. a, b and c are the conventional axes of the ideal perovskite structure, as this cell deforms them. Where it shears them, values along a, b and c are along the three perpendicular directions that lie nearest to them. A mean is a third of the trace. A numerical range is for every force constant being 0.1 eV/Å² stiffer or softer, and a permittivity is given as over a value where a direction that carries a dipole is too flat to resolve. The permittivity between two fields is the change in electric displacement over the change in field, each applied to the relaxed cell. An axis's soft mode is the lowest transverse vibration that gives at least a tenth of the ions' permittivity along it, or else the one that gives most. Where several give about a tenth, a slight change in the forces can change which that is. A negative frequency is an imaginary one. A polar distortion is one that allows a polarisation which the ions on their ideal sites wouldn't, and may be only a dopant's off-centring. Shifts are from the nearest ideal sites, less the anions' mean shift. Their polarisation has no part from the electrons, and includes that of the atoms that move around a dopant or vacancy, which isn't ferroelectricity. Space groups hold within 0.012 Å, and coordinations are Hoppe's effective ones. A cell's framework is the bonds of the cations on Ti's sites, up to 1.3 times each one's mean length. The cell counts as its phase while it keeps most of the ideal framework's bonds, gains few others, and keeps roughly its shape, so it may be tilted, distorted, or rebuilt around a dopant.", "known_errors": ["Against measurements, where the first method is judged by marks that were set beforehand. In these checks alone, a cell with any polar distortion counts as having a 1/ε of 0, since none of the measured crystals is ferroelectric.", "1/ε of titanates and KTaO₃ at room temperature, in r²SCAN+rVV10, PBEsol and the LDA: 5 values are off by a mean 46%, 61% and 32%, or with signs −43%, −61% and −12% (mark 20%). That misses. Scored again afterwards, with each polar cell's own permittivity: 5 values are off by a mean 36%, 42% and 32%, or with signs −33%, −41% and −12%.", "1/ε of rutile, titanates and BaZrO₃ under 50 K, in r²SCAN+rVV10, PBEsol and the LDA: 6 values are off by a mean 32%, 49% and 31%, or with signs −27%, −49% and −2.7% (mark 20%). That misses.", "1/ε between undoped oxides or their axes, in r²SCAN+rVV10, PBEsol and the LDA: 20 changes are off by 23%, 24% and 26% of their mean size (mark 50%); the sign is right in 20, 20 and 20 of 20 (mark 80%). That passes. Scored again afterwards, with each polar cell's own permittivity: 20 changes are off by 24%, 26% and 26% of their mean size; the sign is right in 20, 19 and 20 of 20.", "1/ε with doping or alloying, in rutile, perovskites and MgO, where Al in rutile has only a sign, in r²SCAN+rVV10, PBEsol and the LDA: 7 changes are off by 132%, 122% and 136% of their mean size (mark 50%); the sign is right in 8, 5 and 7 of 10 (mark 80%). That misses. Scored again afterwards, with each polar cell's own permittivity: 7 changes are off by 62%, 72% and 63% of their mean size; the sign is right in 8, 6 and 7 of 10.", "Whether a crystal, alloy or strained film is ferroelectric when cold, in r²SCAN+rVV10, PBEsol and the LDA: it's right in 17, 15 and 17 of 19 (mark 80%). That passes.", "SrTiO₃'s permittivity between ±1 MV/cm at room temperature, from a fit that is probably extrapolated, and which of two directions in rutile a field lowers more, in r²SCAN+rVV10, PBEsol and the LDA: 1 value is off by 39%, 54% and 17%, or with signs 39%, 54% and 17% (mark 30%); the sign is right in 1, 1 and 1 of 1 (mark 100%). That misses.", "Undoped oxides' soft modes at room temperature, in r²SCAN+rVV10, PBEsol and the LDA: 11 values are off by a mean 17%, 27% and 15%, or with signs −14%, −27% and −9% (mark 15%). That misses.", "Undoped oxides' lattice constants at room temperature, in r²SCAN+rVV10, PBEsol and the LDA: 12 values are off by a mean 0.2%, 0.3% and 1.2%, or with signs −0.2%, −0.3% and −1.2% (mark 0.5%). That passes.", "Undoped oxides' optical permittivity, which for the first method is PBEsol's on its structure, in r²SCAN+rVV10, PBEsol and the LDA: 7 values are off by a mean 15%, 16% and 15%, or with signs 15%, 16% and 15% (mark 10%). That misses.", "Undoped oxides' gaps, mostly optical ones, in HSE06, the dielectric-dependent hybrid, r²SCAN+rVV10, PBEsol and the LDA: 18 values are off by a mean 8%, 6%, 29%, 42% and 40%, or with signs −2.6%, 3.0%, −29%, −42% and −40% (mark 10%); 11 changes are off by 38%, 20%, 38%, 48% and 43% of their mean size (mark 50%); the sign is right in 10, 11, 10, 9 and 10 of 11 (mark 80%). That passes.", "A ferroelectric cell's permittivity is that of one frozen domain. So a dopant or strain that makes it more polar can lower it here, and yet raise it at room temperature, by bringing the Curie point nearer. No such permittivity has a check against measurements.", "A finer k-mesh moved a soft mode's force constant by up to 0.1 eV/Å² in rutile, anatase and SrTiO₃, which is about 3% of a permittivity of 100, and 30% of one of 1,000. Equivalent axes can differ by as much. Four cases were repeated whole on finer meshes, which moved their gaps by under 1%.", "In the first 63 repeats in Quantum ESPRESSO, with other potentials, PBEsol's 1/ε differed by a median 3%. Soft crystals differed more: KTaO₃'s permittivity was about 330 here and 2,500 there, and BaO's 109 and 75.", "A doped cell is one arrangement, and not an average over them. So the arrangement, and the cell's shape, can decide the sign of a change, and of a trend with the share.", "The learned potential slightly favours polar forms. Of the first 135 cells that were searched again from another seed, two ended lower, by 1 and 4 meV per formula unit. "], "doubts": ["Some of these results are doubtful; see the notes after them."], "static_permittivity_along_a_b_c": {"r²SCAN+rVV10": [26.5, 59.7, 59.7], "PBEsol": [26.2, 65.7, 65.7], "LDA": [26.8, 139, 139]}, "mean_static_permittivity": {"r²SCAN+rVV10": 48.7, "PBEsol": 52.6, "LDA": 101}, "principal_static_permittivities": {"r²SCAN+rVV10": [23.6, 59.8, 62.7], "PBEsol": [23.7, 65.0, 69.0], "LDA": [25.2, 137, 142]}, "optical_permittivity_along_a_b_c": {"PBEsol on the r²SCAN+rVV10 structure": [5.15, 5.53, 5.53], "PBEsol": [5.12, 5.52, 5.52], "LDA": [5.25, 5.69, 5.69]}, "along c (the most polarisable axis in PBEsol)": {"static_permittivity's_numerical_range": {"r²SCAN+rVV10": [57.7, 62.0], "PBEsol": [63.3, 68.4], "LDA": [125, 159]}, "permittivity_between_fields_of_±1_MV_per_cm": {"r²SCAN+rVV10": 146, "PBEsol": 140, "LDA": 134}, "polarisation_gained_in_each_field_uC_per_cm2": {"r²SCAN+rVV10": [4.53, 21.09], "PBEsol": [4.87, 19.83], "LDA": [7.1, 16.41]}, "energy_stored_in_each_field_J_per_cm3": {"r²SCAN+rVV10": [2.16, 11.59], "PBEsol": [2.31, 10.32], "LDA": [3.13, 5.21]}}, "soft_mode_along_a_b_c_per_cm": {"r²SCAN+rVV10": [154, 178, 178], "PBEsol": [144, 171, 171], "LDA": [166, 69, 69]}, "its_share_of_the_ions'_permittivity": {"r²SCAN+rVV10": [0.16, 0.13, 0.13], "PBEsol": [0.16, 0.22, 0.22], "LDA": [0.1, 0.14, 0.14]}, "the_cell's_lowest_and_highest_optical_vibration_per_cm": {"PBEsol": [23, 837]}, "gap_eV": {"r²SCAN+rVV10": 2.83, "PBEsol": 2.41, "LDA": 2.3, "HSE06": 3.97, "dielectric-dependent hybrid": 4.12}, "dielectric-dependent_hybrid's_share_of_exact_exchange": 0.185, "space_group": {"r²SCAN+rVV10": "Cm, with a polar distortion", "PBEsol": "Cm, with a polar distortion", "LDA": "Cm, with a polar distortion"}, "a_b_c_A": {"r²SCAN+rVV10": [4.103, 3.987, 3.987], "PBEsol": [4.106, 3.976, 3.976], "LDA": [4.047, 3.941, 3.941]}, "angles_deg": {"r²SCAN+rVV10": [90.2, 90.3, 89.7], "PBEsol": [90.1, 90.3, 89.7], "LDA": [90.1, 90.2, 89.8]}, "volume_per_formula_unit_A3": {"r²SCAN+rVV10": 65.21, "PBEsol": 64.9, "LDA": 62.86}, "mean_polar_shift_of_Ti_along_a_b_c_A": {"r²SCAN+rVV10": [-0.208, -0.052, 0.052], "PBEsol": [-0.222, -0.05, 0.05], "LDA": [-0.2, -0.021, 0.021]}, "polarisation_of_the_ions'_shifts_by_formal_charges_uC_per_cm2": {"r²SCAN+rVV10": 28.7, "PBEsol": 31.4, "LDA": 28.5}, "mean_angle_at_the_anions_that_join_octahedra_deg": {"r²SCAN+rVV10": 172.0, "PBEsol": 171.4, "LDA": 170.5}, "saddles_that_it_left": {"LDA": ["Cm, with a vibration of 34i per cm, for a gain of 1.11 meV per formula unit"]}, "what_explains_them_in_r²SCAN+rVV10": {"by_element": {"Ca": {"mean_bond_A": 2.578, "shortest_bond_A": 2.411, "coordination": 7.5, "largest_shift_A": 0.51, "mean_PBEsol_born_charge_along_a_b_c_e": [2.54, 2.57, 2.57]}, "Ba": {"mean_bond_A": 2.855, "shortest_bond_A": 2.78, "coordination": 11.8, "largest_shift_A": 0.13, "mean_PBEsol_born_charge_along_a_b_c_e": [2.84, 2.74, 2.74]}, "Ti": {"mean_bond_A": 1.928, "shortest_bond_A": 1.812, "coordination": 4.9, "largest_shift_A": 0.24, "mean_PBEsol_born_charge_along_a_b_c_e": [5.21, 6.15, 6.15]}, "Hf": {"mean_bond_A": 2.062, "shortest_bond_A": 2.024, "coordination": 6.0, "largest_shift_A": 0.08, "mean_PBEsol_born_charge_along_a_b_c_e": [5.9, 6.55, 6.55]}, "O": {"largest_shift_A": 0.11, "mean_PBEsol_born_charge_along_a_b_c_e": [-2.72, -2.98, -2.98]}}, "framework's_bonds": {"ideal": 48, "lost": 0, "new": 0}, "valence_edge": {"over_the_mean_potential_at_the_oxygen_cores_eV": 122.09, "elements'_shares": {"O": 0.99}}, "conduction_edge": {"over_the_mean_potential_at_the_oxygen_cores_eV": 124.92, "elements'_shares": {"Ti": 0.84, "Hf": 0.08, "O": 0.05}}}, "changes": {"from": "perovskite BaTiO₃, stress-free", "1000 over the mean static permittivity": {"r²SCAN+rVV10": 0.0, "PBEsol": 1.1, "LDA": -1.3, "methods_agree_on_the_sign": "no"}, "the permittivity between fields of ±1 MV/cm along the most polarisable axis": {"r²SCAN+rVV10": 92.6, "PBEsol": 73.6, "LDA": -125.0, "methods_agree_on_the_sign": "no"}, "the gap, in eV": {"r²SCAN+rVV10": 0.08, "PBEsol": 0.09, "LDA": 0.17, "HSE06": 0.1, "dielectric-dependent hybrid": 0.24, "methods_agree_on_the_sign": "yes"}}, "r²SCAN+rVV10_structure": {"cell_A": [[8.206, 0.023, -0.022], [0.022, 7.973, -0.01], [-0.022, -0.011, 7.973]], "fractional_positions": {"Ca": "0.9507 0.9878 0.0122; 0.4507 0.9878 0.0122", "Ba": "0.9959 0.9945 0.4985; 0.9959 0.5015 0.0055; 0.9950 0.5034 0.4966; 0.4959 0.9945 0.4985; 0.4959 0.5015 0.0055; 0.4950 0.5034 0.4966", "Ti": "0.2336 0.2372 0.2463; 0.2342 0.7466 0.2534; 0.2336 0.7537 0.7628; 0.7336 0.2372 0.2463; 0.7342 0.7466 0.2534; 0.7336 0.7537 0.7628", "Hf": "0.2509 0.2483 0.7517; 0.7509 0.2483 0.7517", "O": "0.2658 0.2461 0.0082; 0.0128 0.2424 0.2435; 0.2612 0.0008 0.2419; 0.2560 0.2502 0.4894; 0.0042 0.2482 0.7518; 0.2658 0.9918 0.7539; 0.2612 0.7581 0.9992; 0.0105 0.7608 0.2392; 0.2519 0.5074 0.2459; 0.2519 0.7541 0.4926; 0.0128 0.7565 0.7576; 0.2560 0.5106 0.7498; 0.7658 0.2461 0.0082; 0.5128 0.2424 0.2435; 0.7612 0.0008 0.2419; 0.7560 0.2502 0.4894; 0.5042 0.2482 0.7518; 0.7658 0.9918 0.7539; 0.7612 0.7581 0.9992; 0.5105 0.7608 0.2392; 0.7519 0.5074 0.2459; 0.7519 0.7541 0.4926; 0.5128 0.7565 0.7576; 0.7560 0.5106 0.7498"}}, "notes_on_the_results": {"doubts": ["The functionals differ more than twofold on the static permittivity along c (the most polarisable axis in PBEsol).", "In the LDA a field of 1 MV/cm seems to switch the cell to another polarisation or form, which may even lie slightly lower, so the permittivity between the fields includes that jump, and may not be reversible.", "In r²SCAN+rVV10 and PBEsol a field of 1 MV/cm polarises it over 50% more than its static permittivity would, so it's probably driven into or near another form, and may not come back.", "In r²SCAN+rVV10, PBEsol and the LDA the cell is polar, so its permittivity may be a frozen ferroelectric's, and far from that at room temperature.", "In PBEsol a vibration is so flat that the space group, and the directions of any tilts or polarisation, aren't settled."]}, "run_times": ["a search with the learned potential PET-MAD, 3 runs (20 to 40 atoms): 56 to 298 s each on 16 vCPUs (AMD EPYC, Intel Xeon).", "PBEsol relaxation in VASP, 5 runs (40 atoms): 212 to 1,265 s each on 32 vCPUs (AMD EPYC, Intel Xeon).", "PBEsol forces on displaced atoms in VASP, 4 runs (40 atoms): 1,366 to 2,194 s each on 32 vCPUs (AMD EPYC, Intel Xeon).", "r²SCAN+rVV10 relaxation in VASP (40 atoms): 1,800 s on 32 vCPUs (AMD EPYC).", "PBEsol permittivity and Born charges by perturbation theory in VASP, 2 runs (40 atoms): 2,241 to 2,822 s each on 32 vCPUs (AMD EPYC, Intel Xeon).", "r²SCAN+rVV10 forces on displaced atoms in VASP, 4 runs (40 atoms): 852 to 1,417 s each on 32 vCPUs (AMD EPYC).", "r²SCAN+rVV10 relaxation under constant forces in VASP, 5 runs (40 atoms): 1,088 to 2,022 s each on 32 vCPUs (AMD EPYC).", "r²SCAN+rVV10 levels on a fine mesh in VASP (40 atoms): 1,020 s on 32 vCPUs (AMD EPYC).", "PBEsol relaxation under constant forces in VASP, 2 runs (40 atoms): 468 to 625 s each on 32 vCPUs (Intel Xeon).", "PBEsol levels on a fine mesh in VASP, 2 runs (40 atoms): 486 to 710 s each on 32 vCPUs (AMD EPYC).", "LDA relaxation in VASP, 2 runs (40 atoms): 817 to 1,360 s each on 32 vCPUs (AMD EPYC).", "LDA forces on displaced atoms in VASP, 7 runs (40 atoms): 223 to 1,917 s each on 32 vCPUs (AMD EPYC).", "LDA permittivity and Born charges by perturbation theory in VASP (40 atoms): 2,570 s on 32 vCPUs (AMD EPYC).", "LDA relaxation under constant forces in VASP, 2 runs (40 atoms): 762 to 943 s each on 32 vCPUs (AMD EPYC).", "LDA levels on a fine mesh in VASP (40 atoms): 1,296 s on 32 vCPUs (AMD EPYC).", "HSE06 single point in VASP, 3 runs (20 to 40 atoms): 391 to 1,007 s each on 32 vCPUs (AMD EPYC, Intel Xeon).", "dielectric-dependent hybrid single point in VASP (40 atoms): 1,039 s on 32 vCPUs (AMD EPYC).", "PBEsol relaxation in VASP, 6 runs (20 atoms): 111 to 265 s each on 16 vCPUs (AMD EPYC, Intel Xeon).", "PBEsol forces on displaced atoms in VASP, 4 runs (20 atoms): 459 to 845 s each on 16 vCPUs (AMD EPYC, Intel Xeon).", "r²SCAN+rVV10 relaxation in VASP, 2 runs (20 atoms): 628 to 703 s each on 16 vCPUs (AMD EPYC).", "PBEsol permittivity and Born charges by perturbation theory in VASP, 2 runs (20 atoms): 519 to 1,120 s each on 16 vCPUs (AMD EPYC, Intel Xeon).", "r²SCAN+rVV10 forces on displaced atoms in VASP, 4 runs (20 atoms): 689 to 859 s each on 16 vCPUs (AMD EPYC).", "LDA relaxation in VASP, 2 runs (20 atoms): 174 to 231 s each on 16 vCPUs (AMD EPYC, Intel Xeon).", "LDA forces on displaced atoms in VASP, 3 runs (20 atoms): 153 to 547 s each on 16 vCPUs (AMD EPYC).", "PBEsol levels on a fine mesh in VASP, 2 runs (20 atoms): 204 to 291 s each on 16 vCPUs (AMD EPYC)."]}